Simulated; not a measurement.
{"conductor": "Ru (hcp)", "grain_boundary": "asymmetric 53° boundary (12 -10 -2 3)/(-4 -6 10 13)", "guest": "O", "series": ["One O atom in each repeat of the asymmetric 53° boundary (12 -10 -2 3)/(-4 -6 10 13) of Ru (hcp)"], "method_of_the_energies": "Plane-wave PAW DFT in our DFT code, at 0 K, without vibrations or spin–orbit coupling. The periodic cell has 288 atoms, and two boundaries about 15 Å apart, which an inversion makes alike. r²SCAN relaxed its atoms (to 0.015 eV/Å, on a coarser mesh, and without the program's test for saddles) and its third vector. The energies are single points on a mesh of 16 k-points in the whole zone, in a single layer along the normal, with a Gaussian smearing of 0.15 eV extrapolated to none, and with the search for lower electronic states on. Those in PBEsol and RPBE are on r²SCAN's structures, scaled evenly to each method's own bulk volume. The plane waves fade out smoothly around 540 eV in r²SCAN, 510 eV in PBEsol and 510 eV in RPBE. The segregation energy is the cost of moving the guest to the boundary from the perfect crystal, so a negative one favours the boundary. In the perfect crystal the guest has the lowest of 3 forms that r²SCAN relaxed, in holes that a learned potential proposed or in an atom's place. That cell is fixed, and has 144 sites and 66 k-points. Any of the host's atoms that are gained or lost count at the bulk's energy. The clean boundary has the same cutoffs and k-points.", "method_of_the_resistance": "Landauer transmission at zero bias between two semi-infinite perfect crystals, from plane-wave PAW DFT in our DFT code, in r²SCAN, PBEsol and LAK (the meta-GGA of Lebeda, Aschebrock and Kümmel), all on one structure. The junction's potential comes from a slab of 432 atoms, with about 15 Å or more of each crystal, k-points that span 38 Å or more, a Gaussian smearing of 0.1 eV and no search for lower electronic states. Each crystal's potential comes from a bulk run of its own. The plane waves fade out smoothly around 540 eV in r²SCAN, 510 eV in PBEsol and 570 eV in LAK. The conductance per area, G, is averaged over the electrons' energies at 300 K, with the atoms at rest, and is summed over 42 inequivalent k-points in r²SCAN, on a fixed mesh of 10×8. With G₁ and G₂ the perfect crystals' ballistic conductances, the specific resistance is 1/G − (1/G₁ + 1/G₂)/2, a formula that takes the arriving electrons' directions to be randomised. 1 fΩ m² is 10⁻¹⁵ Ω m². The junction is one boundary of the periodic cell, cut midway to the next on each side, and not relaxed again. The program's second, refined self-consistent run was left out.", "structure_found_by": "The clean boundary is the lowest that r²SCAN relaxed after a search on learned potentials. The learned potential PET-MAD relaxed one O atom in each of 181 of the boundary's holes, which gave 161 unlike sites that lie within 4 Å of its plane and beside a disturbed atom. This series takes that potential's three lowest, and others spread evenly over its ranks. This one was number 47 from the lowest, and r²SCAN relaxed it, with no annealing. The guests repeat with the cell.", "tests": "For three lone O and C atoms at such boundaries in Ru and Cu, finer meshes at the boundary changed the segregation energy by at most 0.025 eV (2.5%). A finer sum over k-points, with 15 Å of each crystal in place of 11, changed the added resistance by at most 3% of itself. Thicker grains weren't tested with a guest. Without one, grains about 1.7 times as thick changed the resistance by 7% in MoSi2, by 4% in Cu and by under 2% in seven other conductors. On 15 ordered grain boundaries in 11 conductors, 25 Å of each crystal in the slab changed the resistance by at most 0.5%. As a second code, SIESTA with TBtrans repeated 21 of our smaller general boundaries and faults in PBEsol, on the same structures and by the same formula. Of those, 9 had guests, and all were drawn at random. Our DFT code's whole resistance differed from SIESTA's by a median 0.9%, and by at most 19%.", "lab_check": "We found no usable measurement of what a known amount of an impurity adds to a boundary's resistance. On elemental metals' clean boundaries this method missed its lab check, as in earlier studies, since real polycrystals resisted up to several times as much. These energies haven't been compared with measurements.", "geometry": {"chosen": "At random, from the boundaries with unlike planes on the two sides that fit a small periodic cell, are turned by over 15° and lie over 10° from a symmetric one. It stands for a general boundary, but isn't a draw from a real film's.", "lower grain": {"plane": "(12 -10 -2 3)", "along_x": "[-1 -4 5 -6]"}, "upper grain": {"plane": "(-4 -6 10 13)", "along_x": "[-1 -4 5 -6]"}, "disorientation_deg": 53, "that_smallest_equivalent_rotation's_axis_from_the_boundary's_normal_deg": 54, "largest_strain_of_either_grain_in_the_plane_percent": 0.12, "r²SCAN_lattice_constants_A": [2.704, 2.704, 4.262]}, "guests_per_nm2": 0.77, "segregation_energy_eV": {"r²SCAN": -1.31, "PBEsol": -1.34, "RPBE": -1.2}, "resistance": {"r²SCAN": {"specific_resistance_fOhm_m2": 0.837, "conductance_per_fOhm_m2": 0.6812, "perfect_crystal's_ballistic_conductance_per_fOhm_m2": {"lower grain": 1.47, "upper grain": 1.73}, "percent_of_channels_reflected": {"lower grain": 53.5, "upper grain": 60.5}, "percent_that_must_reflect_for_want_of_a_channel_at_the_same_wavevector_of_this_cell": {"lower grain": 0.0, "upper grain": 15.0}, "change_in_the_resistance_on_every_other_k_point_percent": 0.5}, "PBEsol": {"specific_resistance_fOhm_m2": 0.838, "conductance_per_fOhm_m2": 0.6794, "perfect_crystal's_ballistic_conductance_per_fOhm_m2": {"lower grain": 1.46, "upper grain": 1.72}, "percent_of_channels_reflected": {"lower grain": 53.5, "upper grain": 60.4}, "percent_that_must_reflect_for_want_of_a_channel_at_the_same_wavevector_of_this_cell": {"lower grain": 0.0, "upper grain": 15.0}, "change_in_the_resistance_on_every_other_k_point_percent": 0.3}, "LAK": {"specific_resistance_fOhm_m2": 0.846, "conductance_per_fOhm_m2": 0.6779, "perfect_crystal's_ballistic_conductance_per_fOhm_m2": {"lower grain": 1.47, "upper grain": 1.73}, "percent_of_channels_reflected": {"lower grain": 53.8, "upper grain": 60.8}, "percent_that_must_reflect_for_want_of_a_channel_at_the_same_wavevector_of_this_cell": {"lower grain": 0.0, "upper grain": 15.0}, "change_in_the_resistance_on_every_other_k_point_percent": 0.5}}, "its_range_across_methods_as_percent_of_their_mean": 1.0, "resistivity_that_one_such_boundary_across_a_line_every_10_nm_would_add_uOhm_cm": {"r²SCAN": 8.37, "PBEsol": 8.38, "LAK": 8.46}, "the_clean_boundary": {"r²SCAN_energy_J_m2": 2.04, "specific_resistance_fOhm_m2": {"r²SCAN": 0.787, "PBEsol": 0.787, "LAK": 0.795}}, "added_resistance": {"fOhm_m2": {"r²SCAN": 0.05, "PBEsol": 0.051, "LAK": 0.05}, "as_percent_of_the_clean": {"r²SCAN": 6.4, "PBEsol": 6.5, "LAK": 6.3}, "agreement": "Every method has the resistance rise.", "fOhm_m2_on_every_other_k_point": {"r²SCAN": 0.049, "PBEsol": 0.05, "LAK": 0.049}}, "the_boundary": {"about": "In r²SCAN, against the perfect crystal with as many atoms. An atom is disturbed if its dozen or so nearest neighbours lie, as a root mean square, over 0.26 Å from their places on either side. Those counts, the distances and the holes are of the host's atoms alone. A guest's neighbours reach to 1.25 times its shortest bond to another element, allowing for the atoms' sizes.", "guests": [{"height_over_the_boundary's_plane_A": 0.3, "neighbours_A": [["Ru", 1.98], ["Ru", 2.01], ["Ru", 2.09], ["Ru", 2.15], ["Ru", 2.23]], "Voronoi_volume_A3": 10.2, "Bader_charge_e": -1.02}], "the_guest_in_the_bulk": {"sort": "an added atom", "neighbours_A": [["Ru", 1.88], ["Ru", 1.91], ["Ru", 1.91], ["Ru", 1.91]], "Voronoi_volume_A3": 9.9, "Bader_charge_e": -0.98}, "farthest_that_a_host_atom_moved_A": 0.39, "with_the_guests": {"repeat's_area_A2": 129.8, "excess_volume_A3_per_A2": 0.31, "disturbed_atoms_per_nm2": 34.7, "thickness_of_their_layer_A": 5.8, "change_in_pairs_within_3.24_A_per_nm2": {"Ru–Ru": -17.7}, "shortest_distances_A": {"Ru–Ru": {"here": 2.32, "in_the_bulk": 2.64}}, "roomiest_hole's_distance_to_its_atoms_A": {"here": 2.2, "in_the_bulk": 1.89}}, "clean": {"repeat's_area_A2": 129.8, "excess_volume_A3_per_A2": 0.25, "disturbed_atoms_per_nm2": 33.9, "thickness_of_their_layer_A": 5.7, "change_in_pairs_within_3.24_A_per_nm2": {"Ru–Ru": -14.6}, "shortest_distances_A": {"Ru–Ru": {"here": 2.32, "in_the_bulk": 2.64}}, "roomiest_hole's_distance_to_its_atoms_A": {"here": 2.17, "in_the_bulk": 1.89}}}, "structure": {"repeat_in_the_plane_A": [[11.129, 0.0, 0.0], [1.6223, 11.665, 0.0]], "lower_crystal": {"fills_the_heights_below_A": 0.0, "vectors_A": [[11.129, 0.0, 0.0], [1.6223, 11.665, 0.0], [-1.6306, -4.7782, 0.208]], "atoms_A": [["Ru", 2.94, 4.907, -0.087], ["Ru", 1.634, 3.527, 1.751]]}, "atoms_between_A": [["Ru", 9.812, 6.75, 0.085], ["Ru", 1.308, 0.131, 0.116], ["Ru", 8.18, 1.978, 0.282], ["Ru", 1.295, 7.015, 0.344], ["Ru", 8.174, 8.865, 0.517], ["Ru", 10.803, 2.24, 0.524], ["Ru", 6.546, 4.087, 0.679], ["Ru", 10.782, 9.117, 0.753], ["Ru", 9.16, 4.344, 0.916], ["Ru", 6.525, 10.978, 0.92], ["Ru", 4.905, 6.192, 1.137], ["Ru", 9.145, 11.23, 1.183], ["Ru", 3.273, 1.415, 1.306], ["Ru", 7.527, 6.444, 1.355], ["Ru", 5.883, 1.683, 1.576], ["Ru", 3.242, 8.324, 1.578], ["Ru", 1.652, 3.537, 1.739], ["Ru", 5.873, 8.574, 1.79], ["Ru", 1.611, 10.411, 1.964], ["Ru", 4.28, 3.767, 1.981], ["Ru", 11.126, 5.64, 2.172], ["Ru", 4.23, 10.692, 2.225], ["Ru", 9.497, 0.834, 2.349], ["Ru", 2.613, 5.907, 2.449], ["Ru", 0.989, 1.128, 2.588], ["Ru", 9.499, 7.749, 2.62], ["Ru", 7.849, 2.958, 2.784], ["Ru", 12.091, 8.004, 2.864], ["Ru", 10.484, 3.248, 2.999], ["Ru", 7.85, 9.855, 3.029], ["Ru", 6.244, 5.047, 3.214], ["Ru", 10.471, 10.107, 3.275], ["Ru", 8.876, 5.279, 3.427], ["Ru", 4.572, 0.303, 3.45], ["Ru", 7.16, 0.56, 3.634], ["Ru", 4.567, 7.19, 3.645], ["Ru", 2.962, 2.38, 3.803], ["Ru", 7.165, 7.48, 3.823], ["Ru", 2.876, 9.289, 4.071], ["Ru", 5.587, 2.639, 4.1], ["Ru", 5.497, 9.533, 4.252], ["Ru", 1.335, 4.512, 4.283], ["Ru", 12.395, 11.384, 4.413], ["Ru", 3.97, 4.781, 4.418], ["Ru", 9.153, 1.858, 4.685], ["Ru", 2.242, 0.006, 4.7], ["Ru", 10.866, 6.618, 4.727], ["Ru", 2.287, 6.88, 4.959], ["Ru", 0.657, 2.136, 4.987], ["Ru", 9.202, 8.741, 5.069], ["Ru", 7.547, 3.853, 5.409], ["Ru", 7.494, 10.834, 5.457], ["Ru", 11.747, 8.998, 5.556], ["Ru", 10.191, 4.186, 5.591], ["Ru", 8.469, 6.311, 5.642], ["Ru", 5.903, 6.006, 5.648], ["Ru", 10.023, 11.157, 5.69], ["Ru", 4.244, 1.302, 5.931], ["Ru", 4.178, 8.212, 6.074], ["Ru", 2.812, 3.358, 6.186], ["Ru", 6.924, 8.278, 6.305], ["Ru", 6.751, 1.361, 6.692], ["Ru", 5.358, 3.579, 6.734], ["Ru", 0.356, 0.539, 6.772], ["Ru", 4.695, 10.682, 6.804], ["Ru", 3.715, 5.627, 6.859], ["Ru", 1.145, 5.34, 6.923], ["Ru", 9.232, 2.003, 7.056], ["O", 6.545, 10.005, 7.204], ["Ru", 2.319, 9.771, 7.37], ["Ru", 10.06, 6.533, 7.426], ["Ru", 11.123, 10.974, 7.812], ["Ru", 7.406, 6.137, 7.822], ["Ru", 1.437, 2.617, 7.901], ["Ru", 8.479, 10.756, 8.011], ["Ru", 5.172, 7.379, 8.14], ["Ru", 10.354, 3.992, 8.215], ["Ru", 2.501, 7.279, 8.23], ["Ru", 7.695, 3.664, 8.348], ["Ru", 4.506, 0.508, 8.45], ["Ru", 11.33, 8.501, 8.527], ["Ru", 1.877, 0.159, 8.716], ["Ru", 8.702, 8.23, 8.813], ["Ru", 5.408, 4.925, 8.895], ["Ru", 2.785, 4.655, 9.042], ["Ru", 10.674, 1.341, 9.103], ["Ru", 8.068, 1.072, 9.182], ["Ru", 6.443, 9.555, 9.244], ["Ru", 3.84, 9.241, 9.459], ["Ru", 11.714, 5.949, 9.471], ["Ru", 5.779, 2.402, 9.565], ["Ru", 9.087, 5.655, 9.721], ["Ru", 3.133, 2.172, 9.88], ["Ru", 1.576, 10.487, 9.884], ["Ru", 10.068, 10.223, 10.06], ["Ru", 6.778, 6.961, 10.143], ["Ru", 0.857, 3.401, 10.287], ["Ru", 4.117, 6.693, 10.358], ["Ru", 7.754, 11.509, 10.479], ["Ru", 9.356, 3.134, 10.514], ["Ru", 1.841, 7.963, 10.666], ["Ru", 5.142, 11.246, 10.756], ["Ru", 10.357, 7.703, 10.908], ["Ru", 7.094, 4.396, 10.912], ["Ru", 4.492, 4.117, 11.146], ["Ru", 1.217, 0.849, 11.156], ["Ru", 8.07, 8.971, 11.288], ["Ru", 9.727, 0.566, 11.365], ["Ru", 2.192, 5.384, 11.529], ["Ru", 5.461, 8.708, 11.571], ["Ru", 7.423, 1.843, 11.671], ["Ru", 10.703, 5.14, 11.788], ["Ru", 3.189, 9.949, 11.933], ["Ru", 4.81, 1.592, 11.96], ["Ru", 8.422, 6.402, 12.165], ["Ru", 11.688, 9.692, 12.191], ["Ru", 2.52, 2.849, 12.362], ["Ru", 5.798, 6.138, 12.407], ["Ru", 9.388, 10.951, 12.562], ["Ru", 11.023, 2.59, 12.603], ["Ru", 3.494, 7.407, 12.783], ["Ru", 6.786, 10.704, 12.802], ["Ru", 8.746, 3.846, 12.976], ["Ru", 12.003, 7.147, 13.009], ["Ru", 2.869, 0.3, 13.193], ["Ru", 6.122, 3.594, 13.218], ["Ru", 9.72, 8.413, 13.389], ["Ru", 0.233, 0.03, 13.436], ["Ru", 3.828, 4.854, 13.614], ["Ru", 7.101, 8.154, 13.633], ["Ru", 9.062, 1.302, 13.813], ["Ru", 1.224, 4.591, 13.848], ["Ru", 4.814, 9.414, 14.025], ["Ru", 6.463, 1.048, 14.038], ["Ru", 10.059, 5.858, 14.239], ["Ru", 2.194, 9.155, 14.263], ["Ru", 4.172, 2.306, 14.424], ["Ru", 7.444, 5.601, 14.476], ["Ru", 11.031, 10.412, 14.642], ["Ru", 1.539, 2.047, 14.684], ["Ru", 5.14, 6.861, 14.851], ["Ru", 8.417, 10.157, 14.89], ["Ru", 10.383, 3.311, 15.061], ["Ru", 2.519, 6.601, 15.097]], "upper_crystal": {"fills_the_heights_above_A": 15.18, "vectors_A": [[11.129, 0.0, 0.0], [1.6223, 11.665, 0.0], [-5.8868, -3.5539, 0.2078]], "atoms_A": [["Ru", 3.835, 4.854, 13.604], ["Ru", 2.528, 6.603, 15.093]]}}, "run_times": ["relaxations of the guest in the boundary's holes, on the learned potential PET-MAD (288 atoms): 645 s on 32 vCPUs (Intel Xeon).", "r²SCAN relaxation of the boundary with its guest, in our DFT code (288 atoms): 30 s on one H200.", "r²SCAN single points of the grains' perfect crystals, in our DFT code, 2 runs (2 atoms): 6 to 27 s each on one H200.", "r²SCAN relaxation of the clean boundary, in our DFT code (286 atoms): 12 s on one H200.", "relaxations of the guest in the perfect crystal's holes, on the learned potential PET-MAD (145 atoms): 95 s on 16 vCPUs (Intel Xeon).", "r²SCAN relaxation of the guest in the perfect crystal, in our DFT code, 3 runs (144 to 145 atoms): 184 to 344 s each on 16 vCPUs (AMD EPYC).", "r²SCAN single point of the perfect supercell, in our DFT code (144 atoms): 56 s on 16 vCPUs (AMD EPYC).", "r²SCAN single point of the guest in the perfect crystal, in our DFT code (145 atoms): 90 s on one H200.", "r²SCAN single point of the perfect supercell, in our DFT code (144 atoms): 72 s on one H200.", "PBEsol relaxation of the bulk, in our DFT code (2 atoms): 8 s on 16 vCPUs (AMD EPYC).", "PBEsol single point of the guest in the perfect crystal, in our DFT code (145 atoms): 56 s on one H200.", "PBEsol single point of the perfect supercell, in our DFT code (144 atoms): 40 s on one H200.", "RPBE relaxation of the bulk, in our DFT code (2 atoms): 9 s on 16 vCPUs (AMD EPYC).", "RPBE single point of the guest in the perfect crystal, in our DFT code (145 atoms): 57 s on one H200.", "RPBE single point of the perfect supercell, in our DFT code (144 atoms): 44 s on one H200.", "r²SCAN single point of the bicrystal with its guests, in our DFT code (288 atoms): 112 s on one H200.", "PBEsol single point of the bicrystal with its guests, in our DFT code (288 atoms): 56 s on one H200.", "PBEsol single points of the grains' perfect crystals, in our DFT code (2 atoms): 13 s on one H200.", "RPBE single point of the bicrystal with its guests, in our DFT code (288 atoms): 57 s on one H200.", "RPBE single points of the grains' perfect crystals, in our DFT code (2 atoms): 12 s on one H200.", "r²SCAN single point of the bicrystal, in our DFT code (286 atoms): 119 s on one H200.", "PBEsol single point of the bicrystal, in our DFT code (286 atoms): 53 s on one H200.", "RPBE single point of the bicrystal, in our DFT code (286 atoms): 68 s on one H200.", "r²SCAN transmission in our DFT code, 2 runs (431 to 432 atoms): 468 to 493 s each on one H200.", "PBEsol transmission in our DFT code, 2 runs (431 to 432 atoms): 419 to 439 s each on one H200.", "LAK transmission in our DFT code, 2 runs (431 to 432 atoms): 505 to 530 s each on one H200.", "r²SCAN relaxation of the boundary with its guests taken out again, in our DFT code (286 atoms): 29 s on one H200."]}